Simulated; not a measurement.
{"formula": "Ba3V2O8", "space_group": "R-3m", "property": "relaxed structure and ground state", "method": {"name": "r²SCAN0", "program": "dft", "in_general": "The crystal is relaxed with density functional theory in a plane-wave PAW code, using r²SCAN0, a hybrid of r²SCAN with a quarter of exact exchange, with spin. DFT starts from a learned potential's guess (PET-MAD or PET-OMat) where that lies near the starting structure, and from the starting structure too where the guess goes far. A few collinear magnetic orders are tried wherever a moment survives, and the relaxation keeps the starting symmetry unless such an order lowers it. All this is at 0 K, for perfectly ordered crystals, without zero-point energy, spin–orbit coupling, a Hubbard U or long-range dispersion forces. Here r²SCAN relaxes each crystal first and searches its magnetic orders. r²SCAN0 then relaxes it again on a coarser k-mesh, and its energy is corrected to the usual mesh by the change that r²SCAN shows between the two. In HSE06, where we tested it, that leaves an error of about 2 meV per atom in an insulator, and up to 20 in a metal. Where both functionals give a crystal no moments and a gap of over 0.15 eV, and r²SCAN shows that the coarser mesh displaces its structure, that is corrected in the same way."}, "values": {"volume_Å3_per_atom": 15.68, "density_g_per_cm3": 5.23, "band_gap_eV": 6.64, "least_direct_gap_eV": 6.8, "magnetic_order": "none"}, "structure": {"cell": {"a": 5.767, "c": 21.227}, "sites": [["Ba", "3a", 0, 0, 0], ["Ba", "6c", 0, 0, 0.205], ["V", "6c", 0, 0, 0.4071], ["O", "6c", 0, 0, 0.3281], ["O", "18h", 0.16, 0.84, 0.5659]], "relaxed_in": "r²SCAN0", "starting_structure": "a measured one from the Crystallography Open Database", "before_relaxation": {"space_group": "R-3m", "cell": {"a": 5.773, "c": 21.339}, "sites": [["Ba", "3a", 0, 0, 0], ["Ba", "6c", 0, 0, 0.2051], ["V", "6c", 0, 0, 0.4073], ["O", "6c", 0, 0, 0.3282], ["O", "18h", 0.1616, 0.8384, 0.5655]]}}, "measured": ["Measured at an unlisted temperature: a = 5.773 Å and c = 21.339 Å (Solid State Sciences 10, 370, 2008; COD 9017819). The relaxed volume is 0.7% smaller. In the measured cell, the relaxed fractional coordinates put every atom within 0.02 Å of its measured place."], "notes_on_the_results": {"notes": ["Relaxed Ba₃V₂O₈: space group R-3m, 13 atoms in the primitive cell, 15.68 Å³ per atom, 5.23 g/cm³", "Neighbours: Ba1 has 12 O (6 at 2.75 and 6 at 3.33 Å). Ba2 has 10 O (1 at 2.61, 3 at 2.81 and 6 at 2.94 Å). V has 4 O (1 at 1.68 and 3 at 1.70 Å) [VO₄ tetrahedron]. O1 has 1 V at 1.68 Å and 4 Ba (1 at 2.61 and 3 at 3.33 Å). O2 has 1 V at 1.70 Å and 4 Ba (1 at 2.75, 1 at 2.81 and 2 at 2.94 Å). The shortest Ba–V distance is 3.53 Å, Ba–Ba 3.71 Å and V–V 3.94 Å.", "Formation energy: −3.178 eV per atom, from bcc Ba (space group Im-3m), bcc V (space group Im-3m) and O₂ molecules.", "Magnetism: no moments.", "r²SCAN had relaxed the crystal to 15.89 Å³ per atom.", "Band gap (r²SCAN0): 6.64 eV, indirect, from the zone-boundary point k = (0, 0, 1.5) to the zone-boundary point k = (0.5, 0, 0.5). The least direct gap is 6.80 eV, at the zone-boundary point k = (0.5, 0, 0.5). On this structure r²SCAN's gap is 4.35 eV, and its least direct gap is 4.50 eV. Here k is in the reciprocal axes of the conventional cell."]}, "run_times": {"this_calculation": ["r²SCAN single point, 4 runs (13 atoms): from 4 s (196 k-points) to 10 s (50 k-points, spin-polarised) on 4 vCPUs, summing to 24 s.", "r²SCAN relaxation (13 atoms, 50 k-points, 6 steps): 17 s on 4 vCPUs (Intel Xeon Platinum 8375C).", "r²SCAN0 relaxation (13 atoms, 16 k-points, 6 steps): 14 s on 16 vCPUs (AMD EPYC).", "r²SCAN single point with band energies, 3 runs (13 atoms, 4×4×4 k-mesh): from 8 s (bands at 27 k-points) to 11 s (bands at 49 k-points) on 4 vCPUs (AMD EPYC), summing to 28 s.", "r²SCAN0 single point with band energies (13 atoms, 25 k-points, bands at 2 k-points): 11 s on 16 vCPUs (AMD EPYC).", "Together these used 11 vCPU-minutes."]}}